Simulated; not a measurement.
{"formula": "CaZnGe2N4", "space_group": "I-4", "property": "band gap under pressure", "method": {"name": "r²SCAN, from cells of slightly less and more volume with the shape and atoms relaxed, at 0 K", "program": "dft", "known_error": "In our tests of r²SCAN on nine mostly stiff crystals without moments, the gap's dE/d ln V was on average 1.0 eV from the measured one and its dE/dP 7 meV per GPa, though a soft crystal's error per GPa can be many times that."}, "notes": ["The remaining notes are on the crystal's structure and ground state.", "The gap in r²SCAN is typically 20 to 30% too narrow, by our tests."], "structure": {"cell": {"a": 4.967, "c": 8.058}, "sites": [["Ca", "2a", 0, 0, 0], ["Zn", "2c", 0, 0.5, 0.25], ["Ge", "2b", 0, 0, 0.5], ["Ge", "2d", 0, 0.5, 0.75], ["N", "8g", 0.192, 0.2313, 0.6361]], "relaxed_in": "r²SCAN", "starting_structure": "a calculated one from the Open Quantum Materials Database"}, "values": {"gap_slope_with_pressure_meV_per_GPa": 36.4, "gap_slope_with_log_volume_eV": -4.79, "least_direct_gap_slope_with_log_volume_eV": -3.29, "hydrostatic_bulk_modulus_GPa": 131}, "ground_state": {"method": "r²SCAN", "program": "dft", "energy_above_hull_meV_per_atom": 83, "band_gap_eV": 2.15, "magnetic_order": "none"}, "notes_on_the_results": {"notes": ["With 2% less and more volume (steps of 0.02 in ln V), and the shape and atoms relaxed, the pressure changes by +2.64 and −2.61 GPa, which is a bulk modulus of 131 GPa. Each 1% of volume changes a by 0.00% and c by 1.00%.", "The r²SCAN gap changes by +94 meV when squeezed and by −97 meV when stretched, so dE/d ln V is −4.79 eV and dE/dP is 36.4 meV per GPa.", "The least direct gap changes by +65 meV when squeezed and by −67 meV when stretched, so its dE/d ln V is −3.29 eV and its dE/dP is 25.1 meV per GPa."]}, "run_times": {"this_property": ["r²SCAN relaxation in a fixed cell, 7 runs (8 atoms, 432 k-points): from 4 s to 15 s (both of those: 2 steps) on 16 vCPUs, summing to 65 s.", "r²SCAN single point with band energies, 3 runs (8 atoms, 5×5×5 k-mesh, bands at 41 k-points): 14 to 15 s each on 4 vCPUs (Intel Xeon), summing to 44 s.", "Together these used 20 vCPU-minutes."]}}